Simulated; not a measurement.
{"material": "amorphous La₈₂Hf₁₈ oxide", "nominal_atomic_percent": {"Hf": 6.95, "La": 31.66, "O": 61.39}, "how_its_cells_were_made": "The learned potential PET-MAD-S 1.6 cooled 6 melts of about 101 atoms (starting temperature 3500 to 4000 K) at 81 to 260 K/ps, with its pressure corrected to DFT's, to 45% of their starting temperature, and then to 300 K in a few ps. VASP, in r²SCAN+rVV10 without spin, then relaxed each glass's atoms and volume at 0 K. Springs kept the hot anions from pairing. So fast a quench leaves more disorder than a real glass has, and the composition may really crystallise or unmix.", "cell": "Number 2 of 6. One cell's values scatter about the glass's.", "atoms_in_the_cell": {"Hf": 7, "La": 32, "O": 62}, "structure": {"method": "A learned potential's quench, last relaxed in r²SCAN+rVV10 by our DFT code.", "cubic_cell_side_angstrom": 11.919, "positions_angstrom": {"Hf": [[8.1, 5.65, 7.88], [5.89, 7.71, 2.63], [0.38, 10.75, 8.3], [9.82, 8.89, 2.31], [10.73, 2.51, 7.88], [10.86, 6.56, 0.33], [5.91, 5.26, 5.95]], "La": [[1.44, 10.0, 11.38], [8.02, 2.61, 4.77], [5.43, 4.52, 10.08], [11.01, 5.04, 5.49], [9.18, 10.48, 10.88], [3.56, 11.59, 7.91], [6.65, 9.36, 8.22], [4.58, 1.43, 4.59], [7.38, 1.22, 9.11], [1.48, 4.64, 10.68], [3.34, 9.97, 2.59], [1.22, 7.04, 2.91], [2.41, 4.12, 6.99], [10.87, 0.09, 2.52], [7.3, 7.28, 11.41], [8.46, 7.89, 5.48], [1.06, 1.08, 5.37], [11.31, 7.38, 8.28], [0.1, 9.45, 5.12], [3.72, 7.01, 0.24], [11.66, 3.67, 2.13], [2.42, 1.27, 1.53], [4.26, 8.09, 5.51], [7.31, 10.95, 3.57], [9.39, 3.98, 10.54], [4.93, 4.47, 2.44], [9.35, 11.41, 6.46], [11.71, 1.28, 10.87], [5.6, 10.91, 11.68], [7.8, 1.71, 1.09], [8.4, 5.49, 2.77], [3.04, 7.26, 8.59]], "O": [[10.18, 2.05, 0.66], [10.9, 7.33, 5.7], [0.07, 3.17, 9.42], [9.47, 9.66, 4.2], [1.94, 11.6, 9.48], [6.09, 0.04, 1.86], [6.43, 4.38, 7.74], [11.47, 0.65, 7.71], [3.26, 4.56, 9.03], [8.73, 0.96, 3.25], [10.57, 6.93, 2.44], [5.34, 9.31, 3.81], [6.49, 7.05, 6.96], [6.19, 6.43, 4.24], [11.25, 11.66, 4.85], [0.19, 3.14, 6.45], [7.76, 5.59, 9.88], [2.29, 8.61, 4.42], [7.16, 9.32, 10.56], [5.48, 11.58, 9.22], [2.09, 8.54, 1.2], [3.18, 1.73, 6.5], [4.0, 4.68, 0.12], [6.42, 6.17, 1.33], [7.92, 8.04, 2.76], [3.79, 2.6, 2.79], [5.38, 8.78, 0.96], [8.38, 11.1, 8.59], [0.67, 5.71, 0.92], [9.14, 10.6, 1.46], [8.92, 7.48, 7.93], [4.29, 9.25, 7.53], [7.15, 2.97, 10.8], [6.68, 0.65, 5.15], [7.59, 0.21, 11.21], [3.33, 11.12, 0.46], [0.56, 11.77, 0.71], [9.09, 1.88, 6.77], [1.17, 8.89, 8.79], [3.98, 5.82, 6.24], [9.5, 5.18, 0.67], [2.11, 7.01, 10.55], [11.7, 9.48, 2.7], [9.64, 1.87, 9.56], [0.58, 1.77, 3.07], [5.65, 3.58, 4.89], [1.15, 2.8, 0.23], [9.79, 8.27, 0.13], [9.77, 4.5, 8.02], [10.88, 9.73, 7.25], [0.76, 5.02, 3.91], [9.89, 3.96, 3.72], [1.59, 10.93, 6.63], [2.83, 0.02, 3.69], [1.17, 6.04, 7.55], [11.36, 10.78, 10.16], [5.15, 6.91, 10.23], [11.09, 5.96, 10.38], [3.97, 6.84, 2.69], [7.15, 3.56, 2.49], [7.48, 9.83, 6.12], [8.21, 5.28, 5.73]]}}, "density": {"method": "The volume that VASP's r²SCAN+rVV10 gave after the learned potential's quench.", "known_error": "It was 4% from the measured density (root mean square) in 45 oxide glasses and dense films.", "g_per_cm3": 6.56}, "thermal_conductivity": {"method": "Calculated by the harmonic theory of Allen and Feldman, in r²SCAN+rVV10 without spin, by our plane-wave PAW DFT code. That relaxed the cell's atoms again at its volume, to 0.003 eV/Å, and found its force constants by perturbation theory, at 500 eV and Γ. They were interpolated to 4×4×4 wavevectors, with the long-ranged forces of the Born charges. A mode's diffusivity sums its couplings to the others by the heat flux, and we gave that sum's delta function a Gaussian's standard deviation of 0.83 meV, which is four spacings of the lower half of the modes. The modes have Bose–Einstein statistics, and the structure is frozen at every temperature. Anharmonicity, the long free paths of sound waves, any electrons' heat and a film's interfaces are left out.", "known_error": "It usually reads low, and it failed its check on films. For about 55 bulk oxide glasses at room temperature, it gave a median 0.8 of the measured value, and 0.65 to 1.1 for eight in ten. About a quarter of those were measured as diffusivities, which we multiplied by our own heat capacities. For 19 oxide and nitride films the median was 0.8 too, but that range was 0.5 to 1.6, and it predicted the changes between one laboratory's films no better than assuming none. In–Zn and In–Ga–Zn oxides read 0.45 to 0.75, and no oxide of Hf or Zr could be checked. Other temperatures are nearly unchecked, and the cold values can be much lower still, as Si₃N₄'s was at 100 K.", "at_300_k_w_per_m_k": 0.702, "along_x_y_and_z_at_300_k_w_per_m_k": [0.67, 0.738, 0.699], "by_temperature_w_per_m_k": {"100 K": 0.413, "150 K": 0.537, "200 K": 0.617, "250 K": 0.668, "300 K": 0.702, "400 K": 0.742, "500 K": 0.763, "600 K": 0.775}}, "dielectric_response": {"method": "Perturbation theory in r²SCAN+rVV10 by our DFT code, on a shifted 2×2×2 mesh, with the ions' part from the harmonic modes at Γ. One soft mode can dominate that part in a cell.", "known_error": "These weren't themselves checked against measurements. In 356 oxide cells both constants were a median 2% above those of a method in VASP, whose static constant erred by about 25% against measured oxides. That one was 1.6 to 1.8 times too high for five of nine films with much La or Zr, and only 0.4 to 0.6 of the four highest measured constants, those of Nb₂O₅, SrTa₂O₆, LaLuO₃ and a bismuth borate.", "electronic_dielectric_constant": 4.16, "static_dielectric_constant": 24.1, "mean_born_charges_e": {"Hf": 4.7, "La": 4.04, "O": -2.61}}, "notes_on_the_results": {"remarks": ["2 of the 6 melts showed Bragg peaks at first, and ended amorphous only when cooled again, faster."]}, "run_times": ["r²SCAN+rVV10 relaxation, perturbation theory with a field and Allen–Feldman sums in our DFT code (101 atoms): 898 s on 16 vCPUs (AMD EPYC)."]}